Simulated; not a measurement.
{"formula": "Li2Mg2NiRhIn2", "space_group": "P-4m2", "property": "optical response and colour of a metal", "method": {"name": "r²SCAN", "program": "dft", "known_error": "In our tests on 21 metals, its reflectance near 633 nm missed the measured one by 4 percentage points in the median, but by 19 to 28 in copper, TiN and AuAl₂, and in an earlier test by 38 in VN."}, "notes": ["The spectrum is that of independent particles, without local fields or spin–orbit coupling. The free electrons' damping isn't calculated, but taken as 0.1 eV. The transitions between bands are smeared by 0.1 eV, and their lifetimes, which would smooth peaks and dips, are left out.", "A reflectance is a flat surface's at normal incidence, and the colour is that of its mirror reflection in daylight. They and ε are means over polarisations. The film is free-standing and has that mean ε, and the sunlight is AM1.5G. The sphere is far smaller than the wavelength, and a value for a range is a mean over photon energy.", "The lowest plasmon is taken as the first energy at which ε₁ rises through zero with an ε₂ under 2, or under 5 if that zero is sharp. The strongest peak of energy loss can lie far higher. Over 8 eV ε₁ often grazes zero, so the plasmon can be many eV wide, and another zero could have counted. Its energy hasn't been tested against measurement."], "structure": {"cell": {"a": 4.48, "c": 6.355}, "sites": [["Li", "1a", 0, 0, 0], ["Li", "1c", 0.5, 0.5, 0.5], ["Mg", "2g", 0, 0.5, 0.2499], ["Ni", "1b", 0.5, 0.5, 0], ["Rh", "1d", 0, 0, 0.5], ["In", "2g", 0, 0.5, 0.7564]], "relaxed_in": "r²SCAN", "starting_structure": "a calculated one from the Open Quantum Materials Database"}, "values": {"unscreened_plasma_energy_of_free_electrons_eV": 6.29, "least_unscreened_plasma_energy_over_polarisations_eV": 6.04, "polarisation_of_plasmon_and_onset": "none, as they are those of the mean ε", "lowest_plasmon_eV": 12.66, "interband_onset_eV": null, "reflectance_percent": {"450 nm": 44, "550 nm": 56, "633 nm": 64, "650 nm": 65}, "permittivity_at_633_nm": {"ε1": -8.3, "ε2": 9.7}, "interband_ε2": {"0.5 eV": 66, "0.75 eV": 27, "1 eV": 13, "1.25 eV": 8.1, "1.5 eV": 9.2, "2 eV": 8.9, "3 eV": 7.2, "5 eV": 5.5}, "plasmonic_quality_−ε1/ε2_at_633_nm": 0.85, "colour_CIELAB": {"L*": 80, "a*": 3, "b*": 13, "C*": 13}, "sunlight_absorbed_by_an_opaque_piece_percent": 31, "daylight_through_a_10_nm_film_percent": 43, "width_of_hyperbolic_range_eV": 0.0, "absorption_of_a_small_sphere_in_water_um2_per_um3": {"400 to 700 nm": 30, "700 to 1350 nm": 5.1}, "mean_interband_ε2_from_800_to_2500_nm": 20}, "ground_state": {"method": "r²SCAN", "program": "dft", "energy_above_hull_meV_per_atom": 5, "magnetic_order": "none"}, "notes_on_the_results": {"notes": ["The free electrons' plasma energy is 6.29 eV (6.4 across c and 6.0 along c). The mean ε₁ first rises through zero at 3.10 eV, but with an ε₂ of 7.6 that is too damped to count as a plasmon. The lowest zero that is sharp, or has little loss, is the plasmon at 12.66 eV.", "Up to 8 eV, the mean ε₂ of the transitions between bands has a local peak of 11 at 3.6 eV. It is already over 1 at 0.3 eV, the lowest energy that is looked at, so no onset is given. A clear window, in which it stays under 1 just above the plasmon, is looked for only where the plasmon lies under 5 eV.", "At 633 nm, depending on the polarisation, it reflects 64% across c and 66% along c, a contrast of 2 points.", "Between 0.5 and 5 eV, a small sphere of it in water absorbs with its most prominent peak at 2.92 eV, where its cross-section for each volume is 39 μm² per μm³ and ε is −1.5 + 7.5i for the polarisation that absorbs most. By 5 eV that cross-section has risen further, to 76. The sphere's plasmon needs ε₁ near −3.5 and a small ε₂.", "From 3.01 eV to 3.15 eV, ε₁ is negative for one polarisation and positive for another, and that is the widest of several such stretches. But to count as hyperbolic it has to be larger in size than ε₂ in both, and no such range is 0.05 eV wide. Within that stretch it comes nearest at 3.07 eV, where ε is −0.45 + 7.6i across c and 0.46 + 7.3i along c."]}, "run_times": {"this_property": ["r²SCAN single point with independent-particle optics (8 atoms, 490 k-points, 245-point k-mesh for the optics, 95 bands, k·p interpolation between the k-points): 29 s on 4 vCPUs (AMD EPYC)."]}}